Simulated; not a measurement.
{"formula": "Yb2Co(SO4)2(TeO3)2", "space_group": "P-1", "property": "relaxed structure and formation energy", "method": {"name": "r²SCAN+U (U = 2.3 eV on Co)", "program": "dft", "known_error": "On oxides and halides with a U in our tests, it missed measured formation enthalpies by 0.03 eV per atom and volumes by 1% on average."}, "notes": ["The values with spin–orbit coupling rest on a further run, with no atom moved and the spins started along c. All the others leave it out.", "The hull is built from a list of measured and predicted phases of these elements, in the same method. Most of those were relaxed by a learned potential and then loosely by DFT, which in a few left the potential's cell as it was.", "The energies of the metals with a U, and of O₂, F₂ and Cl₂, each have a shift that is fitted to measured formation enthalpies.", "A label such as O1 counts that element's sites, in the structure's order.", "Our list of phases has no other structure of this formula, so none was compared.", "r²SCAN binds trivalent Yb too weakly, by about 0.6 eV for each Yb atom beyond its usual error, and divalent YbCl₂ by 0.4, in our tests against measurement. It also puts Yb's filled 4f levels too high, which narrows the gap of a compound of divalent Yb or closes it.", "Beside the open 4f shell of trivalent Ce, Eu or Yb, the gap in r²SCAN+U usually opens at the 4f levels, and was 4 to 8 times too narrow in our tests on five oxides.", "r²SCAN+U can choose the wrong magnetic order, or give one to a crystal that really has none."], "caution": "Some of these results are doubtful; see the notes after them.", "values": {"formation_energy_eV_per_atom": -2.021, "energy_above_hull_meV_per_atom": 0, "band_gap_eV": 0.21, "gap_is_direct": false, "least_direct_gap_eV": 0.36, "density_g_per_cm3": 5.27, "volume_Å3_per_atom": 14.23, "magnetic_order": "ferrimagnetic", "kind_of_order_is_decided_in_this_method": false, "net_moment_μB_per_formula_unit": 1.0, "formation_energy_with_spin_orbit_eV_per_atom": -2.027, "band_gap_with_spin_orbit_eV": 0.27, "dimensions_of_bonding": 3, "is_polar": false, "nearest_neighbours_Å": {"S–O": 1.47, "Te–O": 1.88, "Co–O": 2.05, "Yb–O": 2.21}, "neighbours": {"Yb": "7 O at 2.21 to 2.48 Å", "Co": "6 O (2 at 2.05, 2 at 2.10 and 2 at 2.12 Å) [CoO₆ octahedron, angles 84 to 96°]", "Te": "3 O (2 at 1.88 and 1 at 1.89 Å) [TeO₃ trigonal pyramid]", "S": "4 O (1 at 1.47 and 3 at 1.48 Å)", "O1": "1 Te at 1.88 Å, 1 Co at 2.10 Å and 1 Yb at 2.21 Å", "O2": "1 S at 1.48 Å and 1 Co at 2.12 Å (S–O–Co 130°)", "O3, O4 and O5": "1 S at 1.47 to 1.48 Å and 1 Yb at 2.24 to 2.29 Å", "O6": "1 Te at 1.88 Å and 2 Yb at 2.24 and 2.31 Å", "O7": "1 Te at 1.89 Å, 1 Co at 2.05 Å (Te–O–Co 120°) and 1 Yb at 2.48 Å"}, "shortest_distances_of_other_pairs_Å": {"Yb–Co": 3.32, "Yb–Yb": 3.76}, "lowest_mixture_of_other_formulas": [{"formula": "Yb2(SO4)3", "space_group": "R-3c", "share_of_atoms": 0.442, "formation_energy_eV_per_atom": -2.276, "structure_is_by_analogy": true}, {"formula": "Co2Te3O8", "space_group": "C2/c", "share_of_atoms": 0.309, "formation_energy_eV_per_atom": -1.256, "structure_is_from": "the Materials Project"}, {"formula": "Yb2Te2S2O13", "space_group": "P-1", "share_of_atoms": 0.165, "formation_energy_eV_per_atom": -2.071}, {"formula": "Yb6TeO12", "space_group": "R-3", "share_of_atoms": 0.082, "formation_energy_eV_per_atom": -3.167, "structure_is_by_analogy": true}, {"formula": "Te", "share_of_atoms": 0.002}], "energy_above_that_mixture_meV_per_atom": -27}, "structure": {"cell": {"a": 5.424, "b": 8.085, "c": 8.021, "alpha": 112.78, "beta": 107.15, "gamma": 96.86}, "sites": [["Yb", "2i", 0.339, 0.2668, 0.4722], ["Co", "1a", 0, 0, 0], ["Te", "2i", 0.3661, 0.7319, 0.8468], ["S", "2i", 0.0839, 0.783, 0.2734], ["O", "2i", 0.0519, 0.8008, 0.7607], ["O", "2i", 0.0385, 0.2182, 0.918], ["O", "2i", 0.1258, 0.3135, 0.6877], ["O", "2i", 0.2073, 0.9747, 0.4296], ["O", "2i", 0.2954, 0.6827, 0.2697], ["O", "2i", 0.3635, 0.5709, 0.6023], ["O", "2i", 0.4014, 0.0826, 0.1656]], "relaxed_in": "r²SCAN+U (U = 2.3 eV on Co)", "before_relaxation": {"source": "a calculated one from the Alexandria database", "space_group": "P-1", "cell": {"a": 5.467, "b": 8.052, "c": 8.217, "alpha": 112.63, "beta": 108.37, "gamma": 95.1}, "sites": [["Yb", "2i", 0.3414, 0.2687, 0.4851], ["Co", "1a", 0, 0, 0], ["Te", "2i", 0.3829, 0.7402, 0.8567], ["S", "2i", 0.0749, 0.7753, 0.2621], ["O", "2i", 0.0568, 0.8144, 0.777], ["O", "2i", 0.058, 0.2093, 0.9214], ["O", "2i", 0.1347, 0.3242, 0.7065], ["O", "2i", 0.2039, 0.9613, 0.4231], ["O", "2i", 0.2795, 0.6681, 0.2419], ["O", "2i", 0.3701, 0.586, 0.6118], ["O", "2i", 0.3888, 0.064, 0.1475]]}}, "notes_on_the_results": {"notes": ["DFT reaches this structure both by itself and after a learned potential has taken the relaxation's first steps. No distortion of lower symmetry was looked for, except any that an order of spins or orbitals brings, so the crystal may be unstable against one.", "Through its 7 O, Yb shares edges with 1 Yb, 1 Co and 1 Te, and corners with 2 Te and 3 S. Through its 6 O, Co shares edges with 2 Yb, and corners with 4 Te and 2 S. Through its 3 O, Te shares an edge with 1 Yb, and corners with 2 Yb and 2 Co. Through its 4 O, S shares corners with 3 Yb and 1 Co.", "The formation energy is relative to fcc Yb, Co's fitted energy, trigonal Te, orthorhombic S₈ and O₂'s fitted energy.", "The magnetic order is undecided, since the lowest states are too close to rank with confidence.", "Occupations of the d shells' natural orbitals, out of 1 for each spin, with U = 2.3 eV on Co: Co, majority 1.00 × 3, 0.99 × 2 and minority 0.99 × 2, 0.13, 0.10, 0.04.", "The electrons with a U may settle in several states, and this is the lowest that a search found in this cell.", "The band gap runs from the top of the valence bands at the zone-boundary point k = (0.5, 0.5, −0.5) in the minority spin to the bottom of the conduction bands at the zone-boundary point k = (0.5, 0, −0.5) in the other. The least direct gap within one spin lies at the zone-boundary point k = (0, 0, 0.5). Here k is in the reciprocal axes of the conventional cell.", "Spin–orbit coupling changes the gap by at most a third, and on average narrows the direct gaps by under a third of the least one, so the bands are taken not to be inverted by it."]}, "run_times": {"relaxation_and_ground_state": ["The learned potential PET-OMat, first guess at the structure, which DFT may not use (21 atoms): 11 s on 4 vCPUs (Intel Xeon).", "r²SCAN+U single point, 37 runs: from 14 s (21 atoms, 24 k-points, spin-polarised, light settings) to 7.8 min (42 atoms, 75 k-points, spin-polarised) on 16 vCPUs, summing to 66 min.", "r²SCAN+U single point (21 atoms, 45 k-points, light settings): 2.2 min on 4 vCPUs (Intel Xeon).", "r²SCAN+U search for the lowest filling of the orbitals, 3 runs (21 atoms, 12 k-points, spin-polarised, light settings): 2.5 to 13 min each on 4 vCPUs (Intel Xeon), summing to 21 min.", "r²SCAN+U relaxation, 3 runs (21 atoms): from 5.0 min (80 k-points, spin-polarised, 9 steps) to 10 min (80 k-points, 25 steps) on 16 vCPUs (AMD EPYC), summing to 23 min.", "r²SCAN+U relaxation (21 atoms, 160 k-points, 3 steps): 6.9 min on 32 vCPUs (Intel Xeon).", "r²SCAN+U relaxation, with its SCF unconverged (21 atoms, 160 k-points): 1.7 min on 16 vCPUs (AMD EPYC).", "r²SCAN+U single point with band energies, 3 runs (21 atoms, spin-polarised): from 44 s (45 k-points, bands at 20 k-points) to 2.7 min (160 k-points, bands at 248 k-points) on 16 vCPUs (AMD EPYC), summing to 6.0 min.", "r²SCAN+U+SOC single point with band energies, 2 runs (21 atoms, 45 k-points): 7.4 min (bands at 20 k-points) and 19 min (with a search for the band edges over many further k-points) on 16 vCPUs (AMD EPYC).", "Together these used 38 vCPU-hours."]}}